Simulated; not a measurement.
{"formula": "Cs2AgTaS4", "space_group": "Fddd", "property": "dielectric response", "method": {"name": "r²SCAN perturbation theory for the field, and r²SCAN+rVV10 finite displacements for the vibrations, at 0 K", "program": "dft", "known_error": "In our tests against measurements, in r²SCAN, electronic permittivities under 5, in transition metals' compounds, were typically 10% off (4 crystals), and static ones under 20 were 4% off (85, mostly measured at room temperature)."}, "notes": ["The indices and the reflectance, at normal incidence, hold well below the gap and above the vibrations, and the polarisability is by Clausius and Mossotti's relation. A single permittivity is a mean over directions, and the single index and the reflectance follow from the mean electronic permittivity. The principal indices are listed lowest first, and the birefringence is their spread.", "Tensors have x along a and y in the plane of a and b, and a Born tensor is that of the atom at its site's listed position, with a row for each direction of the field.", "The listed frequencies are harmonic, at Γ and transverse, with each degenerate set given once. Stability away from Γ wasn't calculated.", "The values leave out spin–orbit coupling.", "The remaining notes are on the crystal's structure and ground state.", "r²SCAN+rVV10 puts Cu's and Ag's filled d levels too high, so such a compound's gap is typically 0.6 to 1.1 eV too narrow, and can close."], "caution": "Some of these results are doubtful; see the notes after them.", "structure": {"origin_choice": 2, "cell": {"a": 5.954, "b": 14.031, "c": 24.372}, "sites": [["Cs", "16g", 0.125, 0.125, 0.4452], ["Ag", "8a", 0.125, 0.125, 0.125], ["Ta", "8b", 0.125, 0.125, 0.625], ["S", "32h", 0.0907, 0.2789, 0.9297]], "relaxed_in": "r²SCAN+rVV10", "starting_structure": "a measured one from the Crystallography Open Database"}, "values": {"static_permittivity": 6.24, "electronic_permittivity": 3.79, "ionic_permittivity": 2.45, "refractive_index": 1.95, "principal_refractive_indices": [1.845, 1.887, 2.098], "birefringence": 0.252, "reflectance_below_the_gap": 0.103, "electronic_polarisability_Å3_per_formula_unit": 29.3, "static_permittivity_tensor": [[7.14, 0, 0], [0, 6.13, 0], [0, 0, 5.46]], "electronic_permittivity_tensor": [[4.4, 0, 0], [0, 3.56, 0], [0, 0, 3.41]], "born_charges_e": [{"site": "Cs", "mean": 1.34, "tensor": [[1.22, 0.01, 0], [0.09, 1.4, 0], [0, 0, 1.4]]}, {"site": "Ag", "mean": 0.4, "tensor": [[0.32, 0, 0], [0, 0.44, 0], [0, 0, 0.44]]}, {"site": "Ta", "mean": 2.35, "tensor": [[3.53, 0, 0], [0, 1.99, 0], [0, 0, 1.54]]}, {"site": "S", "mean": -1.36, "tensor": [[-1.57, 0.74, -0.62], [0.37, -1.31, 0.63], [-0.25, 0.54, -1.19]]}], "infrared_active_frequencies_cm-1": [40, 40, 51, 65, 68, 76, 77, 83, 136, 149, 153, 199, 202, 246, 397, 403, 407], "permittivity_that_each_adds": [0.22, 0.38, 0.06, 0.0, 0.25, 0.5, 0.49, 0.0, 0.02, 0.01, 0.01, 0.03, 0.03, 0.1, 0.16, 0.1, 0.08], "other_optical_frequencies_cm-1": [15, 23, 27, 38, 40, 59, 62, 66, 70, 71, 74, 79, 87, 137, 149, 156, 168, 172, 202, 202, 246, 253, 253, 402, 408, 420, 427, 428], "highest_polar_longitudinal_frequency_cm-1": 421}, "ground_state": {"method": "r²SCAN+rVV10", "program": "dft", "energy_above_hull_meV_per_atom": 0, "magnetic_order": "none"}, "notes_on_the_results": {"notes": ["Of the 2.45 that the ions add to the mean permittivity, 0.50 comes from the vibration at 76 cm⁻¹ (kinetic energy 45% Cs, 37% Ta and 16% S), 0.49 from that at 77 cm⁻¹ (57% Cs, 28% Ta and 15% S) and 0.38 from that at 40 cm⁻¹ (83% Cs). The lowest vibration that adds 0.1 or more is at 40 cm⁻¹ (85% Cs and 11% Ag), and adds 0.22. The polar vibrations' mean frequency, weighted by what each adds and taken over inverse squares, is 63 cm⁻¹.", "The lowest optical vibration's kinetic energy is 74% Cs and 15% S, and the highest one's 100% S.", "The lowest frequency is too near zero to tell whether the crystal would distort, since for such a vibration a real one under 20 cm⁻¹ can't be told from an imaginary one.", "The structure's symmetry forbids piezoelectricity."]}, "run_times": {"this_property": ["r²SCAN+rVV10 finite-difference Γ-point phonons with their ground state (16 atoms, 48 k-points): 2.7 min on 16 vCPUs (Intel Xeon).", "r²SCAN DFPT permittivity and Born charges with their ground state (16 atoms, 48 k-points, further k-points of its own for the field's response): 20 s on 16 vCPUs (AMD EPYC).", "Together these used 48 vCPU-minutes."]}}